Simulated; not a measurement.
{"formula": "TiFeIn5", "space_group": "P4/mmm", "property": "orbital make-up of the electronic states", "method": {"name": "r²SCAN, with Löwdin's projections of the states", "program": "our DFT code", "known_error": "In our tests on 61 crystals, our DFT code and VASP agreed within 0.05 eV on a centre and 1 point on a share nine times in ten, but another choice of orbitals often changes a share by 10 to 60% of itself, and typically moves a centre by 0.1 eV, or by 0.3 for an early metal's d and 0.7 for a metal's p."}, "notes": ["Our DFT code projects the states on free atoms' orbitals, made orthogonal by Löwdin's method, and our own script averages over energy, so counts and shares are approximate.", "A shell's centre is the mean energy of the middle 80% of its filled states, over all its element's atoms, and its marks are the means around their 10% and 90% points. Its count includes its share of the bonds, so a formally empty shell has one too.", "Energies are from the Fermi level, and states are counted down to −12 eV, or −17 for Ti 3d, In 5s and In 5p. A shell may have gaps between its marks, so its centre is a mean and needn't be a level. Weight in a distant band can pull a mark far out, and the centre too.", "Densities of states are of both spins, and are converged to about 5%, except beside narrow peaks and in dips. Those at the Fermi level are averaged over about 0.1 eV, so beside a steep edge they take in its tail.", "The rest of the states lies in shells that aren't named, such as most elements' outer s, or in no orbital, as between the atoms. Most metals' empty p shells aren't projected on, so their neighbours' counts and shares take in part of that weight.", "These states are calculated without spin–orbit coupling, which would split In 5p.", "The remaining notes are on the crystal's structure and ground state.", "r²SCAN puts the magnetic metals Cr, Fe and Co too low in energy beside many of their compounds, so one that has been made can seem unstable, most of all where that element is among its competing phases.", "r²SCAN can give a metal moments that are too large, or that the real one lacks, and can choose the wrong order."], "caution": "The crystal's structure or ground state is in some doubt; see the notes after the results.", "structure": {"cell": {"a": 4.463, "c": 7.301}, "sites": [["Ti", "1a", 0, 0, 0], ["Fe", "1b", 0, 0, 0.5], ["In", "1c", 0.5, 0.5, 0], ["In", "4i", 0, 0.5, 0.2927]], "relaxed_in": "r²SCAN", "starting_structure": "a guess, made by putting other elements into a known structure and scaling its cell"}, "values": {"filled_shells": {"Ti 3d": {"electrons_per_atom": 3.0, "centre_eV": -1.57, "lower_mark_eV": -4.4, "upper_mark_eV": -0.3}, "Fe 3d": {"electrons_per_atom": 6.9, "centre_eV": -2.55, "lower_mark_eV": -3.9, "upper_mark_eV": -0.7}, "In 5s": {"electrons_per_atom": 1.1, "centre_eV": -6.18, "lower_mark_eV": -9.5, "upper_mark_eV": -2.3}, "In 5p": {"electrons_per_atom": 2.1, "centre_eV": -3.87, "lower_mark_eV": -8.2, "upper_mark_eV": -1.1}}, "states_at_the_fermi_level_per_eV_per_atom": 0.49, "mean_states_per_eV_per_atom_in_ranges_from_the_fermi_level": {"−1.5 to 0 eV": 0.53, "−0.3 to 0 eV": 0.38, "0 to 0.3 eV": 0.63, "0 to 1.5 eV": 0.9}, "shares_at_the_fermi_level_percent": {"Ti 3d": 42, "In 5p": 26, "Fe 3d": 22, "In 5s": 5, "the rest": 4}, "states_at_the_fermi_level_per_eV_per_atom_of_its_element": {"Ti 3d": 1.43, "Fe 3d": 0.76, "In 5s": 0.035, "In 5p": 0.18}}, "ground_state": {"method": "r²SCAN", "program": "our DFT code", "energy_above_hull_meV_per_atom": 130, "magnetic_order": "antiferromagnetic"}, "notes_on_the_results": {"notes": ["Within 1.5 eV of the Fermi level the density of states, per eV and atom and averaged over about 0.1 eV, is highest (1.29) at +0.55 eV. Within 1.5 eV of the Fermi level it is lowest (0.32) at −0.30 eV.", "The remaining notes are on the crystal's structure and ground state.", "In its magnetic order, a distortion shifts atoms by up to 0.02 Å, which is averaged out in the structure that is given."]}, "run_times": {"this_property": ["Our DFT code, r²SCAN single point with density of states (14 atoms, 6×6×6 k-mesh, 12×12×12 k-mesh for the density of states, spin-polarised): 94 s on 16 vCPUs (AMD EPYC)."]}}